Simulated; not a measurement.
{"kind": "the pinning of a ferroelectric domain wall by a point defect", "material": "PbTiO₃", "phase": "the tetragonal perovskite (P4mm), whose non-polar parent is cubic", "condition": "on its own relaxed lattice", "wall": "head-to-tail 90° wall on (101)", "defect": "Fe in place of Ti paired with a vacancy of O, with a charge of +1", "site": "at (0.5, 0.5, 0.5) and (0, 0.5, 0.5) of the non-polar parent's cell", "method": "Plane-wave PAW DFT at 0 K, with no applied field and no zero-point energy, in our DFT code, whose builds are named with the runs below. The main method is r²SCAN+rVV10, on whose forces the structures were relaxed. The periodic cell has 260 sites and two walls, and is 37 Å long. Its vectors are held at the clean cell's for each place. The defect repeats every 9.6 Å along the wall, one to 89 Å², and every energy is for that area. A uniform background balances its charge, with no correction. Its images make a charged sheet, whose field can attract a wall that is more polarisable than a domain. One wall was put at 7 places, 1.4 Å apart. At each, the defect began on its own site, wherever the switching had carried that, and its diffusion wasn't searched. Deep in a domain the defect lies 9.3 Å or more from either wall. Each time DFT relaxed it, the learned potential PET-MAD then relaxed 11 shaken copies, and DFT tried the lowest other forms that it found, and those from the wall's other places, if any. These walls slide easily, so each was held in place by one weighted sum of the polar shifts about it, with steps that PET-MAD proposed, and the barriers are read from those seven energies, which makes them lower bounds. At the lowest place the wall was then let go. The values in r²SCAN, PBEsol, LDA and HSE06 are single points on the main method's structures, which tend to agree better than separate relaxations would. In one test such points' barriers in the LDA and HSE06 changed by 15 mJ/m² with the cell's length, which is more than this wall's whole barrier, so those aren't given. Our DFT code's energies are on a shifted 2×2×1 k-mesh, at a cutoff of 540 eV (510 in HSE06). Its search for lower electronic states was on for each of those points, and the defect's were spin-polarised.", "numerical_checks": "For 55 cases in AlN, GaN and ZnO, a cell of 1.5 or 2 times the area, with longer columns, changed 54 bindings by 0.012 eV on average (7% of their mean size, and 0.15 eV at most, though some under 0.04 eV rose by half or more), and one by 0.22 eV, or 46% (GaN's N vacancy with a charge of +3, which took another form in the wider cell). But the barrier through the defect, less the clean wall's, fell in 46 of the 47 that have one, on average by about 100% of its mean size, and in nine enough to change its sign. For three defects in PbTiO₃, at 2.25 times the area, those two changes were 27% and 87%. For six at HfO₂'s Pbca wall, at twice the area, they were 7% and 104%, and for a charged vacancy the second changed sign. At another of HfO₂'s (010) walls three bindings fell by 8 to 38%, most for a charged vacancy that had held the wall partway through a step. So barriers, and such bindings, hold only for the cell that is named. Other walls of fluorites, and the niobates, hadn't been compared so. In 16 cases VASP's bindings on the same structures differed by 4% on average. Three times as many shaken copies changed none of 15 defects in AlN, HfO₂ and PbTiO₃ by over 1 meV, but shakes can miss a lower form altogether. Only fluorites can have had such starts, and the method says if they did. ", "series": ["The head-to-tail 90° wall on (101), in PbTiO₃, on its own relaxed lattice, with a defect at (0.5, 0.5, 0.5) and (0, 0.5, 0.5) of the non-polar parent's cell, in a supercell of 260 sites, changing the defect"], "lab_check": "No measured barrier or binding energy was found, nor any directly measured wall energy, so those are unchecked. The check on walls' widths was missed. In the main method PbTiO₃'s 90° wall has a width 2ξ of 3.5 Å, against 10 to 15 Å imaged at room temperature (65 to 77% less), and its energy of 70 mJ/m² is 40% above an estimate from those images (both as quoted in arXiv:cond-mat/0109257). Its 180° wall on SrTiO₃'s lattice goes from −90% to +90% in 1.4 cells, against 2 to 3 (arXiv:2209.01912). BaTiO₃'s 90° wall couldn't be compared, since its unstrained tetragonal phase is unstable at 0 K. PbTiO₃'s c/a is 1.086 in the main method and 1.167 in plain r²SCAN, against 1.064 at room temperature (2 and 10% more; doi:10.1107/S2052520616005114). Fe paired with an oxygen vacancy pins walls more than Nb does, as the hardening of PZT suggests (PMC5458888).", "doubts": ["Some of these results are doubtful; see the notes after them."], "frame": "The wall lies in the xy plane, with the domain A above it and B below, and a step moves it upwards, so that B grows. From the non-polar parent, A's cations are shifted against its anions towards +x, and B's towards −x, and at a 90° wall both towards +z as well. A row is a line of atoms along x.", "meanings": "The binding energy is how far the lowest of the wall's places lies below the defect deep in the domain that it prefers. It's about zero or negative for a defect that repels the wall. The highest climb is the largest rise from any place to a later one as the wall passes, where steps beyond those calculated are taken to have the clean barrier.", "binding_energy_eV": {"r²SCAN+rVV10": 0.12, "r²SCAN": 0.13, "PBEsol": 0.101, "LDA": 0.128, "HSE06": 0.171}, "energy_deep_in_B_less_that_deep_in_A_eV": {"r²SCAN+rVV10": -0.139, "r²SCAN": -0.136, "PBEsol": -0.118, "LDA": -0.219, "HSE06": -0.159}, "clean_wall's_barrier_eV": {"r²SCAN+rVV10": 0.043, "r²SCAN": 0.047, "PBEsol": 0.047}, "highest_climb_to_pass_the_defect_upwards_and_downwards_eV": {"r²SCAN+rVV10": [0.163, 0.302], "r²SCAN": [0.177, 0.313], "PBEsol": [0.148, 0.265]}, "as_the_wall_passes": {"states": ["defect deep in A", "wall 3.6 Å below the pair's middle", "wall 2.2 Å below the pair's middle", "wall 0.8 Å below the pair's middle", "wall 0.6 Å above the pair's middle", "wall 2.1 Å above the pair's middle", "wall 3.4 Å above the pair's middle", "wall 4.9 Å above the pair's middle", "defect deep in B"], "energies_eV": {"r²SCAN+rVV10": [0.0, -0.057, -0.151, -0.206, -0.259, -0.212, -0.206, -0.139], "r²SCAN": [0.0, -0.059, -0.1, -0.15, -0.208, -0.266, -0.208, -0.136], "PBEsol": [0.0, -0.059, -0.081, -0.115, -0.161, -0.218, -0.168, -0.176, -0.118], "LDA": [0.0, -0.091, -0.155, -0.347, -0.296, -0.219], "HSE06": [0.0, -0.064, -0.136, -0.33, -0.251, -0.159]}}, "in_r²SCAN+rVV10": {"clean_wall_energy_mJ_per_m2": 69, "single_domain": {"lattice_Å": {"a": 3.875, "c": 4.21}, "change_of_polarisation_as_the_wall_passes_by_Berry_phases_µC_per_cm2": 142.2}, "deep_in_A": {"Fe in place of Ti": {"distances_to_the_nearest_counter_ions_Å": [1.84, 1.87, 1.97, 1.97, 2.51, 4.1], "Bader_charge": 1.74, "moment_µB": 3.98}, "a vacancy of O": {"distances_of_the_nearest_counter_ions_from_the_empty_site_Å": [2.17, 2.19, 2.7, 2.7, 3.19, 3.19]}, "from_the_first_part_to_the_second_Å": [1.16, 0.0, -1.83], "furthest_move_of_a_host_atom": "Ti, by 0.27 Å"}, "deep_in_B": {"Fe in place of Ti": {"distances_to_the_nearest_counter_ions_Å": [1.82, 1.98, 2.02, 2.02, 2.04, 4.14], "Bader_charge": 1.79, "moment_µB": 4.0}, "a vacancy of O": {"distances_of_the_nearest_counter_ions_from_the_empty_site_Å": [2.42, 2.57, 2.79, 2.79, 2.85, 2.85]}, "from_the_first_part_to_the_second_Å": [1.87, 0.0, -1.76], "furthest_move_of_a_host_atom": "Ti, by 0.65 Å"}, "at_the_lowest_of_the_wall's_places": {"Fe in place of Ti": {"distances_to_the_nearest_counter_ions_Å": [1.85, 1.93, 2.01, 2.01, 2.05, 4.18], "Bader_charge": 1.8, "moment_µB": 4.01}, "a vacancy of O": {"distances_of_the_nearest_counter_ions_from_the_empty_site_Å": [2.45, 2.46, 2.78, 2.78, 2.84, 2.84]}, "from_the_first_part_to_the_second_Å": [1.76, 0.0, -1.72], "furthest_move_of_a_host_atom": "Ti, by 0.66 Å"}}, "from_the_last_filled_level_to_the_first_empty_one_on_the_k-mesh_deep_in_A_deep_in_B_and_at_the_lowest_place_eV": {"r²SCAN+rVV10": [1.94, 2.15, 2.14], "HSE06": [3.03, 3.1, 3.17], "with_the_walls_and_no_defect": {"r²SCAN+rVV10": 2.36, "HSE06": 3.27}}, "structure_in_r²SCAN+rVV10": {"about": "The atoms within 3.9 Å of the first-named part of the defect at the lowest of the wall's places, in Å from it.", "atoms": ["Fe 0.000 0.000 0.000", "O -1.404 0.000 1.197", "O 1.666 0.000 0.980", "O 0.303 -1.950 -0.392", "O 0.302 1.950 -0.392", "O -0.991 0.000 -1.793", "Pb 2.822 -1.935 0.066", "Pb 2.822 1.935 0.066", "Pb 0.118 -1.965 -2.810", "Pb 0.118 1.965 -2.810", "Pb -2.878 -1.916 0.069", "Pb -2.878 1.916 0.069", "Pb 0.378 1.942 2.911", "Pb 0.378 -1.943 2.911", "Ti -2.547 0.000 2.775", "Ti 0.089 -3.844 -0.044", "Ti 0.089 3.844 -0.045", "Ti -2.540 0.000 -2.936"]}, "notes_on_the_results": {"doubts": ["The potential steps by 0.14 V at the wall, and the periodic cell distorts that, which can move this charged defect's energies by about 0.07 eV."]}, "run_times": ["r²SCAN+rVV10 relaxation of the unit cell in our DFT code, with starts or steps proposed by the learned potential PET-MAD, and its Berry phases (5 atoms): 31 s on 8 vCPUs (AMD EPYC).", "r²SCAN+rVV10 relaxations and elastic bands of a clean wall in our DFT code, with starts or steps proposed by the learned potential PET-MAD (65 atoms): 1,743 s on 8 vCPUs (AMD EPYC).", "r²SCAN+rVV10 single points in our DFT code, with a search for lower electronic states (65 atoms): 338 s on 8 vCPUs (AMD EPYC).", "r²SCAN+rVV10 relaxations of the clean wall in the defect's cell, in our DFT code, with starts or steps proposed by the learned potential PET-MAD (260 atoms): 2,021 s on 60 vCPUs (Intel Xeon).", "r²SCAN+rVV10 relaxations of the defect with the wall at one place, in our DFT code, with starts or steps proposed by the learned potential PET-MAD, 10 runs (259 atoms): 120 to 2,013 s each on 32 vCPUs (AMD EPYC).", "r²SCAN+rVV10 relaxations in our DFT code, where the defect's forms at the wall's places differed, from each other's: 5 s on 32 vCPUs (AMD EPYC).", "r²SCAN+rVV10 single points in our DFT code, with a search for lower electronic states, 2 runs (259 to 260 atoms): 850 to 4,228 s each on 32 vCPUs (AMD EPYC).", "r²SCAN single points in our DFT code, with a search for lower electronic states, 2 runs (259 to 260 atoms): 750 to 3,889 s each on 32 vCPUs (AMD EPYC).", "PBEsol single points in our DFT code, with a search for lower electronic states, 2 runs (259 to 260 atoms): 233 to 2,188 s each on 32 vCPUs (AMD EPYC).", "LDA single points in our DFT code, with a search for lower electronic states, 2 runs (259 to 260 atoms): 182 to 2,515 s each on 32 vCPUs (AMD EPYC).", "HSE06 single points in our DFT code, with a search for lower electronic states (260 atoms): 4,630 s on 60 vCPUs (Intel Xeon).", "HSE06 single points in our DFT code, with a search for lower electronic states (259 atoms): 1,032 s on one H200."]}